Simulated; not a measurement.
{"formula": "Ta4Ir5Sb5", "space_group": "I-4", "property": "band gap under pressure", "method": {"name": "r²SCAN, from cells of slightly less and more volume with the shape and atoms relaxed, at 0 K", "program": "dft", "known_error": "In our tests of r²SCAN on nine mostly stiff crystals without moments, the gap's dE/d ln V was on average 1.0 eV from the measured one and its dE/dP 7 meV per GPa, though a soft crystal's error per GPa can be many times that."}, "notes": ["The slopes leave out spin–orbit coupling, which can change them."], "caution": "Some of these results are doubtful; see the notes after them.", "structure": {"cell": {"a": 9.732, "c": 6.221}, "sites": [["Ta", "8g", 0.0974, 0.1983, 0.2538], ["Ir", "2a", 0, 0, 0], ["Ir", "8g", 0.1089, 0.715, 0.4758], ["Sb", "2c", 0, 0.5, 0.25], ["Sb", "8g", 0.089, 0.2185, 0.7572]], "relaxed_in": "r²SCAN", "starting_structure": "a calculated one from the Open Quantum Materials Database"}, "values": {"gap_slope_with_pressure_meV_per_GPa": 1.7, "gap_slope_with_log_volume_eV": -0.3, "least_direct_gap_slope_with_log_volume_eV": -0.01, "hydrostatic_bulk_modulus_GPa": 174}, "ground_state": {"method": "r²SCAN", "program": "dft", "energy_above_hull_meV_per_atom": 0, "band_gap_eV": 1.13, "band_gap_with_spin_orbit_eV": 1.12, "magnetic_order": "none"}, "notes_on_the_results": {"notes": ["With 2% less and more volume (steps of 0.02 in ln V), and the shape and atoms relaxed, the pressure changes by +3.64 and −3.30 GPa, which is a bulk modulus of 174 GPa. Each 1% of volume changes a by 0.34% and c by 0.32%.", "The r²SCAN gap changes by +5 meV when squeezed and by −7 meV when stretched, so dE/d ln V is −0.30 eV and dE/dP is 1.7 meV per GPa.", "The least direct gap changes by 0 meV when squeezed and by −1 meV when stretched, so its dE/d ln V is −0.01 eV and its dE/dP is 0.1 meV per GPa.", "A slope of under 1 eV in the volume is within the method's error, so even its sign is unsure.", "The remaining notes are on the crystal's structure and ground state.", "Without spin–orbit coupling, a narrow gap in r²SCAN of a compound of Sb, Te, Hg or Tl can be too wide as well as too narrow."]}, "run_times": {"this_property": ["r²SCAN relaxation in a fixed cell, 5 runs (14 atoms, 160 k-points): from 14 s (1 step) to 26 s (3 steps) on 16 vCPUs (AMD EPYC), summing to 1.7 min.", "r²SCAN single point with band energies, 3 runs (14 atoms, 32 k-points, bands at 39 k-points): 31 to 32 s each on 4 vCPUs (AMD EPYC), summing to 94 s.", "Together these used 34 vCPU-minutes."]}}